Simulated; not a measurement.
{"film": "amorphous ZnSnO₃", "guest": "Sc", "charge": "+3", "method": "Plane-wave PAW DFT in our DFT code, at Γ, in fixed periodic cells with one added atom of the guest. Many starts were proposed by a learned potential, and r²SCAN found every structure here, with a cutoff of 330 eV, coarse grids and a held total spin. Energies are single points at those structures, with a free spin and the program's search for lower electronic states, in r²SCAN, r²SCAN+rVV10 and PBEsol at 570 eV, and in HSE06 and DD-PBE0 at 510 eV. (The cutoffs are smooth, and the program's warnings quote their upper ends, 10% higher.) Another method may prefer another site, spin or path than r²SCAN's. DD-PBE0 is PBE0 with 1/ε∞ of exact exchange, here 0.24. A full shell with a wide gap was tested for a magnetic state only in r²SCAN. There is no spin–orbit coupling, and no thermal or zero-point term. A cell's highest filled and lowest empty Kohn–Sham levels are given where they lie at the guest, shifted for its images, which can put them outside the gap.", "cells": "The film is modelled by 6 periodic cells, with no surface, which were chosen from 8 for a low energy and a wide gap. First the learned potential PET-MAD-S 1.6 quenched them from the melt at a median rate of about 60 K/ps, with springs to keep hot anions from pairing. r²SCAN, in an earlier build of our DFT code, then aged each by keeping whichever of over 100 local disturbances lowered it, and r²SCAN+rVV10 relaxed it to zero stress. This record uses 2 of them.", "check_against_measurements": "This film and charge haven't been checked. In the method's main check, which it missed, singly charged ions' barriers in SiO₂ and As₂Se₃ were about a quarter too low. Six looser comparisons were from 56% too low to 31% too high, and four disputed or doubtful measurements were missed by factors of 2 to 9.", "known_errors": "Cells' barriers scatter by a median 21% of their mean. A missed chain leaves a barrier too high, and a missed site too low. Searched twice as hard from another seed, 11 barriers under 2.8 eV moved by a mean of 7% (37% at worst). Higher ones are usually too high: 11 moved by a mean of 12% (39% at worst), mostly downwards. The RPA, at r²SCAN's structures, differed from 113 full shells' barriers by a mean of 4%, and VASP's r²SCAN from 14 barriers by 1%. In cells four times as large, 9 barriers at charge +1 moved by a mean of 1.4%, and 3 other saddles weren't found again. Real films have rarer and deeper traps, and other defects, than a few small cells do.", "film_alone": {"atoms_in_a_cell": {"O": 63, "Sn": 21, "Zn": 21}, "density_g_per_cm3": 6.42, "r²SCAN_permittivity_at_Γ_as_a_median_of_three_cells": {"static": 15.03, "optical": 4.12}, "gap_at_Γ_eV": {"r²SCAN": 1.27, "r²SCAN+rVV10": 1.23, "PBEsol": 0.72, "HSE06": 2.41, "DD-PBE0": 3.04}}, "definitions": "A cell's barrier is the highest top on the lowest chain of hops found that takes the guest from its lowest site to a site at least 10 Å away, and counts from the lowest site. The search, in r²SCAN, pulled the guest from the low sites in many directions, ran elastic bands between some of them, converged the saddles that mattered, and relaxed to both sides of each. The other methods were run only at the first site and r²SCAN's one or two highest tops, so they can miss their own highest. It's that atom's own barrier, with no field and no other defect. The charge is the whole cell's, and the barrier has no correction for its images. The film's strain energy is that of its atoms as they stand, with the guest taken away, over the untouched film. Its lasting change compares the last site with the first, each emptied and relaxed. Two of the film's atoms count as bonded up to 0.33 Å over their covalent radii's sum, unless both are Si, Ge, B or P and they share two or more N, O or C neighbours. A bond is listed as broken or made only if their distance also changes by over 0.5 Å, and a metal's contacts with metals, Si or Ge aren't listed.", "this_charge's_mean_energy_over_the_stablest_at_mid-gap_eV": {"r²SCAN": 0.0, "HSE06": 0.0}, "methods_spread_percent_of_r²SCAN's": 5, "methods_agree_on_the_cells'_order": true, "rates": {"about": "log₁₀ of the rate a second of such a move, from each method's mean barrier, with an assumed prefactor of 10¹³ a second, no field, and the film and the charge unchanged. An error of 0.2 eV is 1.5 powers of ten at 400 °C.", "100 °C": {"r²SCAN": -24.0, "r²SCAN+rVV10": -24.3, "PBEsol": -22.5, "HSE06": -24.3, "DD-PBE0": -24.3, "r²SCAN's_slowest_and_fastest_cells": [-27.6, -20.5]}, "400 °C": {"r²SCAN": -7.5, "r²SCAN+rVV10": -7.7, "PBEsol": -6.7, "HSE06": -7.7, "DD-PBE0": -7.7, "r²SCAN's_slowest_and_fastest_cells": [-9.5, -5.6]}}, "by_cell": {"cell 1": {"search": "10 paths that a learned potential proposed, 1820 pulls and 34 bands met 452 sites and 145 converged saddles, in 58,199 force calls, of which the last 9,185 gained little or nothing. It had gone on from a lower site that was found after it first ended.", "r²SCAN": {"lowest_site": {"film's_bonds_changed": {"broken": {"Zn–O": 3}, "made": {"Zn–O": 4}}, "neighbours_Å": "O 1.99, O 2.10, O 2.14, O 2.16, O 2.17, O 2.25", "guest's_Bader_charge_e": 2.12, "cell's_moment_μB": 0, "film's_strain_energy_eV": 5.18, "atoms_within_3.6_Å_of_the_guest_xyz": "O 1.59 -1.11 0.46; O 1.21 1.70 0.23; O -1.11 -1.33 1.27; O 0.26 0.14 -2.14; O -1.97 -0.21 -0.88; O -0.98 1.47 1.39; Zn -1.72 2.58 0.04; Sn -2.40 -2.01 -0.18; O -1.05 2.38 -1.84; Zn -2.08 0.18 2.44; Sn 0.69 2.31 2.15; Sn -1.81 0.47 -2.74; Zn -0.14 -2.74 2.17; O -0.98 -3.28 -0.74; Sn 2.81 -0.69 2.02; O 1.64 0.62 3.08; Zn 2.08 -2.92 -0.14"}, "highest_top": {"distance_from_the_lowest_site_Å": 6.0, "film's_bonds_changed_since_then": {"broken": {"Zn–O": 15, "Sn–O": 1}, "made": {"Zn–O": 12, "Sn–O": 2}}, "neighbours_Å": "O 1.90, O 1.93, O 2.09, O 2.33, O 2.62", "guest's_Bader_charge_e": 2.06, "cell's_moment_μB": 0, "film's_strain_energy_eV": 5.96, "atoms_within_3.6_Å_of_the_guest_xyz": "O -0.50 -1.09 1.47; O -1.55 0.65 -0.95; O 2.09 -0.11 0.05; O 0.79 0.97 -1.97; O -0.30 2.55 0.51; Sn -0.68 2.41 -1.45; Zn 2.16 0.25 2.03; O -0.42 -2.14 -2.02; Zn 0.57 -0.75 -2.90; O 1.38 -2.85 0.11; Zn -2.37 -0.94 1.96; Zn -2.93 -0.49 -1.47; Sn 2.82 0.99 -1.60; O -1.67 1.20 2.72; Sn 0.46 -2.86 1.96"}, "hops": [{"top_eV": 2.9, "neighbours_at_the_top_Å": "O 1.88, O 2.07, O 2.08, O 2.17, O 2.24, Zn 2.69, O 2.74", "next_site_eV": 1.49, "neighbours_there_Å": "O 1.95, O 1.95, O 2.07, O 2.11, O 2.26", "guest_moves_Å": 4.0, "film's_largest_move_Å": 3.6, "lesser_sites_passed": 3}, {"top_eV": 2.63, "neighbours_at_the_top_Å": "O 1.94, O 1.98, O 2.00, O 2.18, O 2.31, O 2.82", "next_site_eV": 1.79, "neighbours_there_Å": "O 2.03, O 2.08, O 2.11, O 2.15, O 2.32, O 2.36", "guest_moves_Å": 2.8, "film's_largest_move_Å": 2.3, "lesser_sites_passed": 4}, {"top_eV": 2.81, "neighbours_at_the_top_Å": "O 1.99, O 2.09, O 2.14, O 2.20, O 2.36, O 2.79", "next_site_eV": 1.75, "neighbours_there_Å": "O 1.98, O 2.11, O 2.13, O 2.21, O 2.25, O 2.48", "guest_moves_Å": 0.1, "film's_largest_move_Å": 1.5, "lesser_sites_passed": 1}, {"top_eV": 2.76, "neighbours_at_the_top_Å": "O 1.89, O 1.95, O 2.09, O 2.10, O 2.47", "next_site_eV": 1.9, "neighbours_there_Å": "O 1.90, O 2.07, O 2.14, O 2.16, O 2.39, O 2.54", "guest_moves_Å": 2.7, "film's_largest_move_Å": 2.2, "lesser_sites_passed": 3}, {"top_eV": 3.01, "neighbours_at_the_top_Å": "O 1.90, O 1.93, O 2.09, O 2.33, O 2.62", "next_site_eV": 0.74, "neighbours_there_Å": "O 2.05, O 2.11, O 2.16, O 2.19, O 2.21, O 2.25", "guest_moves_Å": 3.1, "film's_largest_move_Å": 2.7, "lesser_sites_passed": 3}, {"top_eV": 2.87, "neighbours_at_the_top_Å": "O 1.97, O 2.06, O 2.09, O 2.19, O 2.21, O 2.72, O 2.78", "next_site_eV": 2.59, "neighbours_there_Å": "O 2.08, O 2.09, O 2.10, O 2.11, O 2.15, O 2.26, O 2.83", "guest_moves_Å": 4.3, "film's_largest_move_Å": 1.8, "lesser_sites_passed": 4}], "film's_bonds_changed_at_the_end": {"broken": {"Zn–O": 16, "Sn–O": 2}, "made": {"Zn–O": 13, "Sn–O": 2}}, "lasting_change_in_the_film_eV": -0.9}}, "cell 2": {"search": "5 paths that a learned potential proposed, 185 pulls and 16 bands met 135 sites and 26 converged saddles, in 10,552 force calls, of which the last 4,080 gained little or nothing.", "r²SCAN": {"first_site": {"film's_bonds_changed": {"broken": {"Sn–O": 4, "Zn–O": 9}, "made": {"Sn–O": 4, "Zn–O": 11}}, "neighbours_Å": "O 1.99, O 2.12, O 2.13, O 2.15, O 2.27, O 2.27", "guest's_Bader_charge_e": 2.12, "cell's_moment_μB": 0, "film's_strain_energy_eV": 4.35, "atoms_within_3.6_Å_of_the_guest_xyz": "O -0.94 -1.71 0.39; O -1.34 0.44 1.59; O -0.34 1.76 -1.15; O 1.78 -1.18 0.19; O 0.54 -0.64 -2.11; O 1.31 1.55 1.01; Zn -0.60 -1.32 2.47; Zn -2.73 -0.87 1.01; Zn 1.30 -2.40 -1.36; Zn 3.01 0.51 0.36; Sn 1.05 2.99 -0.37; O -2.99 0.72 -1.06; O 2.45 1.70 -1.40"}, "highest_top": {"distance_from_the_lowest_site_Å": 5.8, "film's_bonds_changed_since_then": {"broken": {"Sn–O": 8, "Zn–O": 10}, "made": {"Zn–O": 8, "Sn–O": 5}}, "neighbours_Å": "O 1.98, O 2.02, O 2.02, O 2.03, O 2.73, O 2.90", "guest's_Bader_charge_e": 2.12, "cell's_moment_μB": 0, "film's_strain_energy_eV": 6.79, "atoms_within_3.6_Å_of_the_guest_xyz": "O -0.23 1.96 -0.15; O -1.14 -1.22 -1.13; O 0.10 0.01 2.02; O 1.10 -1.70 -0.06; O -2.46 0.63 1.01; O 2.25 0.03 -1.83; Sn -0.46 -2.99 -0.34; O 2.75 -0.02 1.34; Zn 1.45 -1.74 -2.07; O -1.73 -2.14 1.38; Sn -1.61 2.44 1.25; Sn -0.76 -1.51 3.02; Zn 2.72 -1.92 0.96; O 0.40 2.14 -2.70; Zn -1.13 -1.43 -3.04; Sn 1.83 0.48 3.05"}, "hops": [{"top_eV": 1.93, "neighbours_at_the_top_Å": "O 1.99, O 2.02, O 2.12, O 2.15, O 2.65, O 2.66", "next_site_eV": 1.17, "neighbours_there_Å": "O 1.98, O 2.04, O 2.04, O 2.09, O 2.39, O 2.70", "guest_moves_Å": 3.3, "film's_largest_move_Å": 1.8, "lesser_sites_passed": 2}, {"top_eV": 2.24, "neighbours_at_the_top_Å": "O 1.96, O 1.97, O 2.01, O 2.21, O 2.71", "next_site_eV": 0.8, "neighbours_there_Å": "O 1.92, O 2.02, O 2.07, O 2.15, O 2.24, O 2.37", "guest_moves_Å": 2.7, "film's_largest_move_Å": 2.5, "lesser_sites_passed": 2}, {"top_eV": 2.12, "neighbours_at_the_top_Å": "O 2.01, O 2.05, O 2.11, O 2.16, O 2.25, O 2.27, O 2.94", "next_site_eV": 0.99, "neighbours_there_Å": "O 2.01, O 2.03, O 2.04, O 2.12, O 2.29, O 2.32", "guest_moves_Å": 1.6, "film's_largest_move_Å": 2.8, "lesser_sites_passed": 3}, {"top_eV": 2.48, "neighbours_at_the_top_Å": "O 1.98, O 2.02, O 2.02, O 2.03, O 2.73, O 2.90", "next_site_eV": 0.89, "neighbours_there_Å": "O 1.99, O 2.08, O 2.11, O 2.11, O 2.14, O 2.17", "guest_moves_Å": 2.6, "film's_largest_move_Å": 2.9, "lesser_sites_passed": 3}, {"top_eV": 1.85, "neighbours_at_the_top_Å": "O 1.96, O 2.06, O 2.10, O 2.15, O 2.27, O 2.70", "next_site_eV": 0.57, "neighbours_there_Å": "O 2.03, O 2.08, O 2.15, O 2.20, O 2.22, O 2.31", "guest_moves_Å": 3.5, "film's_largest_move_Å": 2.8, "lesser_sites_passed": 5}, {"top_eV": 2.06, "neighbours_at_the_top_Å": "O 1.97, O 2.05, O 2.14, O 2.26, O 2.31, O 2.75, O 2.87", "next_site_eV": 0.89, "neighbours_there_Å": "O 2.02, O 2.06, O 2.13, O 2.17, O 2.23, O 2.33", "guest_moves_Å": 2.2, "film's_largest_move_Å": 2.1, "lesser_sites_passed": 1}], "film's_bonds_changed_at_the_end": {"broken": {"Zn–O": 14, "Sn–O": 5}, "made": {"Zn–O": 12, "Sn–O": 6}}, "lasting_change_in_the_film_eV": -0.09}}}, "doubts": ["Some of these results are doubtful; see the notes after them."], "notes_on_the_results": {"doubts": ["In cell 2 the guest leaves the film damaged, so a lower way probably exists, which may be a collective one."]}, "run_times": ["further relaxations at one charge, in r²SCAN at the searches' cutoff, in our DFT code, 2 runs (106 atoms): 73 to 78 s each on one H100.", "a stretch of the search for hops, in r²SCAN at the searches' cutoff, in our DFT code, 12 runs (106 atoms): 315 to 1,894 s each on one H100.", "searches for saddles and their ends with a learned potential, and not DFT, 8 runs (106 atoms): 231 to 596 s each on one shared H100.", "saddles from proposed paths, in r²SCAN at the searches' cutoff, in our DFT code, 4 runs (106 atoms): 110 to 205 s each on one H100.", "bands that could complete a lower chain, in r²SCAN at the searches' cutoff, in our DFT code, 3 runs (106 atoms): 30 to 49 s each on one H100.", "relaxations of the film with the guest taken out, in r²SCAN at the searches' cutoff, in our DFT code, 4 runs (105 atoms): 367 to 546 s each on 4 vCPUs (AMD EPYC 9755).", "single points in r²SCAN, with the search for lower states, in our DFT code, 10 runs (105 to 106 atoms): 123 to 755 s each on 8 vCPUs (AMD EPYC 9755).", "single points in r²SCAN, then r²SCAN+rVV10, then PBEsol, with the search for lower states, in our DFT code, 5 runs (106 atoms): 201 to 355 s each on 8 vCPUs (AMD EPYC 9755).", "single points in HSE06, then DD-PBE0, with the search for lower states, in our DFT code, 5 runs (106 atoms): 28 to 48 s each on one H100."]}